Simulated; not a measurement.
{"material": "amorphous Ho₀.₇Mg₀.₃O₁.₃₅ on Si₃Ge", "family": "amorphous insulators on silicon, germanium and other cubic channels", "design": {"channel": "Si3Ge", "host": "Ho", "guest": "Mg", "share": 0.3, "nitrogen": 0}, "what": "one cell of amorphous Ho₀.₇Mg₀.₃O₁.₃₅", "formula": "Ho30Mg13O58", "method": "Quenched from the melt with the learned potential PET-MAD, which also gave the vibrations, and relaxed with its cell in r²SCAN (our DFT code). The gap with vibrations is from one snapshot, so its difference from the gap at rest is noisy. A gap is at Γ. It passes over one filled level for every 20 anions, and up to as many empty ones that are spread over fewer than ten atoms. The optical permittivity is from r²SCAN in VASP.", "check_against_measurements": {"summary": "This method failed its check, against internal photoemission from one group on 12 channels and photoemission from seven groups on silicon. Between channels, a change in the insulator's conduction edge over the channel's valence edge was 0.68 eV off (root mean square), where 0.5 was allowed and predicting no change gives 0.70. A change of insulator was 0.69 eV off for electrons, against 0.64, and 0.87 for holes, against 0.92. Without silica, both were about twice as far off as predicting no change. Against internal photoemission, the conduction edges of insulators other than silica lay 0.5 eV too low on silicon, on average, and 0.5 eV too high on germanium. Barriers for holes were 0.7 eV too high on average, and Al₂O₃'s and HfO₂'s on silicon 0.9 to 2.3 eV too high. Nine of the alloy channels weren't compared, SiGe among them. The channel's gap, which the barrier for electrons subtracts, is unchecked, as are the density, the permittivity and the bonds.", "properties": {}}, "known_limit": "Where our DFT code holds a lanthanide's 4f shell in the core, it uses pslibrary's PAW files with an added f projector. That projector was set by agreement with VASP, so a repeat in VASP isn't wholly independent.", "caveats": ["The learned potential treated Ho as Y. DFT has Ho with its 4f shell in the core, so the edges leave out any 4f levels.", "By our own rule, a cell is partly crystallised if its cations' strongest Bragg peak is over half a perfect crystal's. Glassy ones have 0.15 to 0.4 of it, and some lie between.", "The hybrid's gaps of these glasses can miss those of real films by about 2 eV either way. Silica's is 9.9 eV against a measured 8.9 (Afanas'ev and Stesmans, 2000)."], "quench_ps": 14.4, "partly_crystallised": false, "density_g_cm3": 7.272, "optical_permittivity_zz": 3.601, "gap_ev": {"r2scan": 3.557, "hse06": 4.544, "dielectric_dependent_pbe0": 5.521, "dielectric_dependent_pbe0_with_vibrations": 5.398}, "cations": {"Ho": {"anions_around": 6.033, "median_bond_angstrom": 2.263}, "Mg": {"anions_around": 4.385, "median_bond_angstrom": 1.988}}, "largest_force_left_ev_angstrom": 0.022, "structure_from_learned_potential": {"lattice_angstrom": [[11.315, 0.0, 0.0], [0.0, 11.315, 0.0], [0.0, 0.0, 11.315]], "sites_fractional": [["O", 0.3172, 0.813, 0.9299], ["O", 0.6107, 0.6131, 0.0667], ["Mg", 0.7437, 0.0673, 0.6756], ["O", 0.3647, 0.5618, 0.9982], ["Ho", 0.9185, 0.8981, 0.1384], ["Ho", 0.6745, 0.1861, 0.029], ["O", 0.2471, 0.6008, 0.5191], ["Ho", 0.9523, 0.0563, 0.4495], ["O", 0.6161, 0.1866, 0.4496], ["O", 0.1778, 0.5781, 0.2742], ["Ho", 0.2261, 0.9127, 0.0687], ["O", 0.2767, 0.6301, 0.7544], ["Mg", 0.2638, 0.4845, 0.3927], ["Mg", 0.474, 0.4204, 0.9753], ["O", 0.5845, 0.0144, 0.7142], ["Ho", 0.648, 0.3716, 0.7538], ["Ho", 0.2291, 0.2139, 0.0497], ["Ho", 0.4066, 0.8419, 0.3561], ["O", 0.2577, 0.8348, 0.4875], ["Ho", 0.8446, 0.56, 0.6405], ["O", 0.048, 0.1574, 0.6968], ["Mg", 0.447, 0.5727, 0.1462], ["Mg", 0.9294, 0.2697, 0.6443], ["Ho", 0.0566, 0.6191, 0.1279], ["O", 0.5284, 0.9402, 0.4731], ["O", 0.8422, 0.0649, 0.013], ["O", 0.0039, 0.8647, 0.4993], ["O", 0.3239, 0.3272, 0.9385], ["O", 0.5633, 0.2819, 0.9052], ["O", 0.7645, 0.7379, 0.5972], ["Mg", 0.4064, 0.2436, 0.8144], ["O", 0.379, 0.8702, 0.6862], ["O", 0.2699, 0.9366, 0.253], ["Ho", 0.5857, 0.5594, 0.4209], ["O", 0.4803, 0.6787, 0.2794], ["O", 0.7706, 0.8765, 0.2755], ["O", 0.1521, 0.3819, 0.4867], ["O", 0.6902, 0.4625, 0.5733], ["O", 0.7791, 0.5088, 0.8263], ["O", 0.0882, 0.0476, 0.0516], ["Mg", 0.2544, 0.4774, 0.8869], ["Ho", 0.4418, 0.9549, 0.8538], ["Ho", 0.6597, 0.023, 0.3486], ["Ho", 0.1212, 0.717, 0.4092], ["O", 0.3531, 0.1872, 0.4551], ["O", 0.2509, 0.3983, 0.7164], ["O", 0.1051, 0.2543, 0.2395], ["Ho", 0.8472, 0.7498, 0.4008], ["O", 0.9882, 0.7538, 0.2626], ["Ho", 0.9526, 0.191, 0.128], ["Ho", 0.9421, 0.4308, 0.9205], ["O", 0.8883, 0.5459, 0.0753], ["O", 0.0391, 0.2599, 0.9608], ["O", 0.3605, 0.19, 0.1962], ["O", 0.072, 0.7915, 0.0351], ["O", 0.4902, 0.6679, 0.5623], ["O", 0.5129, 0.5184, 0.8084], ["O", 0.9953, 0.676, 0.7331], ["Ho", 0.6984, 0.6611, 0.9126], ["Ho", 0.4118, 0.4854, 0.6399], ["O", 0.4825, 0.3035, 0.6671], ["O", 0.3392, 0.0566, 0.9958], ["O", 0.7679, 0.2347, 0.6857], ["Ho", 0.4878, 0.1232, 0.5772], ["O", 0.8382, 0.9734, 0.7891], ["O", 0.5266, 0.924, 0.2267], ["Mg", 0.7315, 0.948, 0.9267], ["O", 0.7715, 0.8098, 0.0231], ["Ho", 0.2113, 0.2398, 0.6063], ["Mg", 0.7332, 0.3119, 0.4777], ["O", 0.4297, 0.4431, 0.424], ["Mg", 0.471, 0.0568, 0.1256], ["O", 0.1022, 0.5442, 0.9406], ["O", 0.1399, 0.0871, 0.4899], ["Mg", 0.3301, 0.7257, 0.6059], ["Ho", 0.9996, 0.0735, 0.865], ["O", 0.7249, 0.6365, 0.3027], ["O", 0.9701, 0.4204, 0.7094], ["Ho", 0.7234, 0.4734, 0.1677], ["O", 0.6075, 0.1509, 0.2022], ["Ho", 0.6393, 0.7723, 0.1796], ["O", 0.5246, 0.4117, 0.146], ["O", 0.3275, 0.1125, 0.7169], ["O", 0.8115, 0.3182, 0.0738], ["O", 0.9058, 0.2599, 0.4666], ["O", 0.5832, 0.017, 0.9825], ["Ho", 0.2349, 0.117, 0.3238], ["Ho", 0.5023, 0.2898, 0.3061], ["Ho", 0.5824, 0.8294, 0.6331], ["Ho", 0.2122, 0.9619, 0.6293], ["O", 0.6743, 0.3971, 0.3367], ["Ho", 0.1394, 0.7318, 0.859], ["Mg", 0.0343, 0.3338, 0.3793], ["O", 0.09, 0.9094, 0.773], ["O", 0.9309, 0.053, 0.2636], ["O", 0.7895, 0.9896, 0.5262], ["Mg", 0.4181, 0.6717, 0.8715], ["Ho", 0.1188, 0.5251, 0.64], ["O", 0.5687, 0.781, 0.8336], ["Ho", 0.9222, 0.8448, 0.6699], ["O", 0.9738, 0.6056, 0.4928]]}, "structure_after_r2scan": {"lattice_angstrom": [[11.181, 0.255, -0.106], [0.255, 11.327, -0.008], [-0.106, -0.008, 11.17]], "sites_fractional": [["O", 0.3221, 0.8144, 0.9291], ["O", 0.6075, 0.6204, 0.0629], ["Mg", 0.7448, 0.0675, 0.6861], ["O", 0.36, 0.5659, 0.9963], ["Ho", 0.9165, 0.9004, 0.1403], ["Ho", 0.6749, 0.1844, 0.029], ["O", 0.2489, 0.5974, 0.5169], ["Ho", 0.9528, 0.0534, 0.4486], ["O", 0.615, 0.1907, 0.451], ["O", 0.1791, 0.5785, 0.2664], ["Ho", 0.2261, 0.9119, 0.0684], ["O", 0.274, 0.6287, 0.7519], ["Mg", 0.2603, 0.4794, 0.3887], ["Mg", 0.4711, 0.4202, 0.9762], ["O", 0.5863, 0.0125, 0.7198], ["Ho", 0.653, 0.3701, 0.759], ["Ho", 0.2262, 0.2145, 0.0439], ["Ho", 0.4061, 0.8476, 0.3605], ["O", 0.255, 0.8349, 0.4879], ["Ho", 0.8429, 0.5583, 0.6391], ["O", 0.0585, 0.1472, 0.6979], ["Mg", 0.4431, 0.5809, 0.1452], ["Mg", 0.9318, 0.2642, 0.6543], ["Ho", 0.0508, 0.6198, 0.1222], ["O", 0.5291, 0.9433, 0.4767], ["O", 0.8385, 0.0635, 0.0113], ["O", 0.0014, 0.8619, 0.4931], ["O", 0.3221, 0.328, 0.9417], ["O", 0.563, 0.2836, 0.9055], ["O", 0.7653, 0.7379, 0.5905], ["Mg", 0.4061, 0.2539, 0.8085], ["O", 0.3818, 0.8683, 0.6871], ["O", 0.2666, 0.9418, 0.254], ["Ho", 0.5844, 0.5611, 0.4183], ["O", 0.4794, 0.6852, 0.2801], ["O", 0.7698, 0.8775, 0.2787], ["O", 0.149, 0.3828, 0.4837], ["O", 0.694, 0.4544, 0.5745], ["O", 0.7796, 0.5098, 0.8195], ["O", 0.0825, 0.0439, 0.0479], ["Mg", 0.2556, 0.4801, 0.883], ["Ho", 0.4392, 0.958, 0.8548], ["Ho", 0.6583, 0.0236, 0.3526], ["Ho", 0.1238, 0.7173, 0.4053], ["O", 0.3477, 0.1899, 0.4584], ["O", 0.2596, 0.3944, 0.7126], ["O", 0.0968, 0.255, 0.2402], ["Ho", 0.848, 0.7439, 0.3989], ["O", 0.9848, 0.7497, 0.2594], ["Ho", 0.9513, 0.1883, 0.1239], ["Ho", 0.9441, 0.4287, 0.9141], ["O", 0.8754, 0.5552, 0.059], ["O", 0.0365, 0.2566, 0.9583], ["O", 0.3579, 0.1976, 0.1963], ["O", 0.0746, 0.7902, 0.037], ["O", 0.4938, 0.6665, 0.5633], ["O", 0.5068, 0.5106, 0.8058], ["O", 0.9939, 0.6729, 0.7342], ["Ho", 0.7216, 0.6626, 0.9259], ["Ho", 0.4137, 0.4817, 0.6333], ["O", 0.4942, 0.301, 0.6634], ["O", 0.3321, 0.0549, 0.998], ["O", 0.7909, 0.2231, 0.7395], ["Ho", 0.489, 0.1229, 0.5777], ["O", 0.8396, 0.9597, 0.7923], ["O", 0.523, 0.9286, 0.2312], ["Mg", 0.7246, 0.9436, 0.923], ["O", 0.7732, 0.8143, 0.0334], ["Ho", 0.2089, 0.2387, 0.6045], ["Mg", 0.7328, 0.3122, 0.4694], ["O", 0.4326, 0.4448, 0.4202], ["Mg", 0.4701, 0.0618, 0.1255], ["O", 0.0983, 0.5419, 0.9381], ["O", 0.1405, 0.0868, 0.4861], ["Mg", 0.33, 0.7241, 0.6067], ["Ho", 0.9909, 0.0691, 0.8623], ["O", 0.724, 0.636, 0.3017], ["O", 0.9766, 0.4182, 0.7059], ["Ho", 0.7188, 0.475, 0.1633], ["O", 0.6086, 0.1516, 0.2031], ["Ho", 0.6375, 0.7769, 0.1808], ["O", 0.525, 0.4186, 0.1466], ["O", 0.3332, 0.114, 0.7174], ["O", 0.8085, 0.3199, 0.0739], ["O", 0.9043, 0.2562, 0.476], ["O", 0.5791, 0.0202, 0.9841], ["Ho", 0.2335, 0.1228, 0.3217], ["Ho", 0.5036, 0.2938, 0.3022], ["Ho", 0.582, 0.8271, 0.6391], ["Ho", 0.2107, 0.9655, 0.6323], ["O", 0.6767, 0.3992, 0.3318], ["Ho", 0.1413, 0.7309, 0.8598], ["Mg", 0.0253, 0.3318, 0.3829], ["O", 0.0901, 0.9039, 0.7697], ["O", 0.9258, 0.055, 0.2626], ["O", 0.7913, 0.0002, 0.5311], ["Mg", 0.4266, 0.6693, 0.8725], ["Ho", 0.1193, 0.5268, 0.6369], ["O", 0.5828, 0.7811, 0.8373], ["Ho", 0.9221, 0.8407, 0.6647], ["O", 0.978, 0.605, 0.4916]]}, "run_times": ["r²SCAN and HSE06 on the channel's crystal in our DFT code (8 atoms): 120 s on 16 vCPUs (Intel Xeon).", "melt, quench and vibrations of the glass with PET-MAD, 6 runs (101 atoms): 1,040 to 2,885 s each on 4 vCPUs (AMD EPYC, Intel Xeon).", "r²SCAN relaxation of the glass in our DFT code, 6 runs (101 atoms): 132 to 506 s each on 16 vCPUs (AMD EPYC, Intel Xeon).", "levels of the glass in our DFT code, once with HSE06 and twice with dielectric-dependent PBE0, 6 runs (101 atoms): 210 to 585 s each on 16 vCPUs (AMD EPYC, Intel Xeon).", "melt and quench of the insulator on the channel with PET-MAD, 10 runs (224 atoms): 573 to 1,198 s each on 16 vCPUs (AMD EPYC, Intel Xeon).", "r²SCAN relaxation of the stack in our DFT code, 10 runs (224 atoms): 198 to 534 s each on 16 vCPUs (AMD EPYC, Intel Xeon)."]}